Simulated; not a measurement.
{"formula": "BaLu2O4", "space_group": "Fd-3m", "property": "phonon spectrum", "method": {"name": "harmonic phonons by finite displacements in r²SCAN", "program": "The DFT code for the forces and phonopy 4.13 for the interpolation, with our own scripts for the force constants and sums", "known_error": "In our tests of r²SCAN on insulators without moments, the highest optical frequency at Γ, without any longitudinal shift, was typically 1.3% from the measured one (91 crystals) and the entropy at 298 K 1.2% (62), with nine in ten within about 6 and 4%, but one soft polar mode was 30% too low."}, "notes": ["The force constants are from frozen waves at 3 distinct wavevectors, on a superlattice that is at least 13 Å across.", "The LO–TO splitting is from Born charges and ε∞ found by perturbation theory with r²SCAN.", "The sums over the modes are given whether or not the crystal survives to each temperature, and leave out anharmonicity and thermal expansion.", "An instability between the calculated wavevectors could be missed, as could a weak one to a uniform strain.", "The Debye temperature is that of a Debye spectrum with the same mean frequency, and can lie far from the usual one, which rests on the sound waves.", "The dispersion's lines are in the reciprocal axes of the conventional cell, and run from Γ up to the wave that doubles the primitive cell. A point with * is interpolated, which is least sure for the lowest branches, and can make a real mode imaginary. At ζ = 0 the longitudinal modes have their shift for that direction.", "The remaining notes are on the crystal's structure and ground state.", "The gap in r²SCAN is typically 20 to 30% too narrow, by our tests."], "caution": "The crystal's structure or ground state is in some doubt; see the notes after the results.", "structure": {"origin_choice": 2, "cell": {"a": 9.787}, "sites": [["Ba", "8a", 0.125, 0.125, 0.125], ["Lu", "16d", 0.5, 0.5, 0.5], ["O", "32e", 0.2714, 0.2714, 0.2714]], "relaxed_in": "r²SCAN", "starting_structure": "a calculated one from the Open Quantum Materials Database"}, "values": {"has_imaginary_modes": false, "highest_frequency_cm-1": 593, "optical_frequencies_at_gamma_cm-1": [85, 85, 85, 99, 99, 99, 114, 114, 114, 129, 129, 175, 175, 175, 223, 247, 247, 247, 259, 259, 259, 312, 312, 312, 363, 363, 387, 387, 406, 406, 406, 413, 413, 413, 511, 511, 511, 540, 593], "frequencies_at_zone_boundary_cm-1": {"L": [44, 44, 74, 74, 83, 93, 101, 101, 119, 119, 122, 136, 141, 141, 156, 170, 170, 202, 233, 241, 241, 285, 285, 308, 308, 320, 354, 354, 369, 374, 374, 411, 411, 425, 425, 456, 505, 505, 512, 516, 553, 579], "X": [52, 52, 72, 72, 99, 99, 107, 107, 113, 113, 135, 135, 135, 135, 162, 162, 182, 182, 225, 225, 295, 295, 305, 305, 305, 305, 354, 354, 366, 366, 399, 399, 430, 430, 430, 430, 500, 500, 519, 519, 559, 559]}, "dispersion_cm-1": {"(ζ, 0, 0)": {"ζ = 0": [0, 0, 0, 85, 85, 85, 99, 99, 99, 114, 114, 114, 129, 129, 175, 175, 191, 223, 247, 247, 247, 259, 259, 312, 312, 312, 363, 363, 369, 387, 387, 406, 406, 406, 413, 413, 511, 511, 511, 540, 541, 593], "ζ = 1/2*": [41, 41, 75, 78, 78, 96, 100, 106, 106, 109, 113, 113, 124, 146, 174, 174, 182, 207, 236, 236, 262, 276, 276, 309, 313, 313, 358, 361, 366, 382, 390, 402, 402, 422, 422, 426, 506, 506, 519, 535, 540, 583], "ζ = 1": [52, 52, 72, 72, 99, 99, 107, 107, 113, 113, 135, 135, 135, 135, 162, 162, 182, 182, 225, 225, 295, 295, 305, 305, 305, 305, 354, 354, 366, 366, 399, 399, 430, 430, 430, 430, 500, 500, 519, 519, 559, 559]}, "(ζ, ζ, 0)": {"ζ = 0": [0, 0, 0, 85, 85, 85, 99, 99, 99, 114, 114, 114, 129, 129, 175, 175, 191, 223, 247, 247, 247, 259, 259, 312, 312, 312, 363, 363, 369, 387, 387, 406, 406, 406, 413, 413, 511, 511, 511, 540, 541, 593], "ζ = 1/2*": [39, 61, 77, 81, 90, 95, 103, 103, 104, 108, 122, 126, 136, 152, 166, 166, 174, 199, 238, 256, 260, 273, 278, 295, 315, 319, 355, 361, 364, 375, 377, 398, 412, 425, 432, 447, 499, 505, 516, 533, 542, 577], "ζ = 1": [52, 52, 72, 72, 99, 99, 107, 107, 113, 113, 135, 135, 135, 135, 162, 162, 182, 182, 225, 225, 295, 295, 305, 305, 305, 305, 354, 354, 366, 366, 399, 399, 430, 430, 430, 430, 500, 500, 519, 519, 559, 559]}, "(ζ, ζ, ζ)": {"ζ = 0": [0, 0, 0, 85, 85, 85, 99, 99, 99, 114, 114, 114, 129, 129, 175, 175, 191, 223, 247, 247, 247, 259, 259, 312, 312, 312, 363, 363, 369, 387, 387, 406, 406, 406, 413, 413, 511, 511, 511, 540, 541, 593], "ζ = 1/4*": [28, 28, 70, 84, 85, 85, 105, 105, 106, 106, 107, 115, 137, 137, 174, 174, 183, 212, 240, 247, 247, 267, 267, 310, 310, 316, 360, 360, 366, 378, 378, 410, 410, 419, 419, 431, 508, 508, 512, 531, 546, 586], "ζ = 1/2": [44, 44, 74, 74, 83, 93, 101, 101, 119, 119, 122, 136, 141, 141, 156, 170, 170, 202, 233, 241, 241, 285, 285, 308, 308, 320, 354, 354, 369, 374, 374, 411, 411, 425, 425, 456, 505, 505, 512, 516, 553, 579]}}, "density_of_states": {"bin_width_cm-1": 40, "percent_of_modes": [1, 8, 16, 9, 7, 3, 7, 10, 4, 8, 10, 2, 7, 5, 2]}, "mean_frequency_cm-1": 273, "mean_frequency_by_element_cm-1": {"Ba": 116, "Lu": 131, "O": 382}, "debye_temperature_of_the_mean_frequency_K": 523, "widest_gap_cm-1": 42, "branch_groups": [{"branches": 26, "range_cm-1": [0, 320], "kinetic_energy_percent": {"Lu": 45, "O": 32, "Ba": 23}}, {"branches": 10, "range_cm-1": [352, 456], "kinetic_energy_percent": {"O": 98}}, {"branches": 6, "range_cm-1": [498, 593], "kinetic_energy_percent": {"O": 98}}], "zero_point_energy_meV_per_atom": 50.7, "vibrational_free_energy_meV_per_atom": {"50 K": 50, "100 K": 48, "200 K": 34, "298 K": 12, "600 K": -95, "1000 K": -294}, "vibrational_entropy_J_per_K_mol_atoms": {"50 K": 2.6, "100 K": 7.9, "200 K": 17.7, "298 K": 25.5, "600 K": 41.4, "1000 K": 53.8}, "isochoric_heat_capacity_J_per_K_mol_atoms": {"50 K": 5.0, "100 K": 10.6, "200 K": 17.8, "298 K": 21.0, "600 K": 23.8, "1000 K": 24.5}, "isochoric_specific_heat_at_298_K_J_per_g_K": 0.267, "mean_on_site_force_constant_N_per_m": {"Ba": 142, "Lu": 219, "O": 149}, "rms_displacement_along_one_axis_at_298_K_Å": {"Ba": 0.084, "Lu": 0.073, "O": 0.087}, "rms_displacement_along_one_axis_at_0_K_Å": {"Ba": 0.036, "Lu": 0.03, "O": 0.057}}, "ground_state": {"method": "r²SCAN", "program": "dft", "energy_above_hull_meV_per_atom": 45, "magnetic_order": "none"}, "notes_on_the_results": {"notes": ["The optical frequencies at Γ are without the shift of the longitudinal modes, which takes none above the highest.", "The zone's boundary is listed only where a wave doubles the cell. The softest mode there has 68% of its kinetic energy on Lu, 19% on Ba and 12% on O, and moves the atoms mostly across the wavevector.", "The remaining notes are on the crystal's structure and ground state.", "Another structure of this formula, one from the Materials Project in space group Pnma, lies 45 meV per atom below the crystal."]}, "run_times": {"this_property": ["r²SCAN single point, 5 runs (14 atoms, 4×4×4 k-mesh): 11 to 28 s each on 4 vCPUs (AMD EPYC), summing to 2.0 min.", "r²SCAN single point, 10 runs (28 atoms, 32 k-points): 15 to 23 s each on 16 vCPUs (AMD EPYC), summing to 3.4 min.", "r²SCAN DFPT permittivity and Born charges with their ground state (14 atoms, 4×4×4 k-mesh, further k-points of its own for the field's response): 8 s on 16 vCPUs (AMD EPYC).", "phonopy, phonon spectrum and thermal properties from given force constants (14 atoms): 3 s on 4 vCPUs (AMD EPYC).", "phonopy, phonon density of states from given force constants (14 atoms): 2 s on 4 vCPUs (AMD EPYC).", "phonopy, phonon dispersion from given force constants (14 atoms): 1 s on 4 vCPUs (AMD EPYC).", "Together these used 64 vCPU-minutes."]}}